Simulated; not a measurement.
{"formula": "LaTaN3", "space_group": "Cm", "property": "second-order optical susceptibility", "method": {"name": "r²SCAN perturbation theory to third order, for the electrons at low frequency with the ions held", "program": "The DFT code, with our own scripts for the figures over directions", "known_error": "In our tests on 17 crystals with gaps over 1.5 eV in r²SCAN, a main entry was typically 15% from the one measured with infrared light and at worst 3 times it, in NaNO₂, and small entries were far rougher."}, "notes": ["The response has local fields but no excitons, and keeps r²SCAN's own gap, which is about 1.7 eV on its k-mesh, though a mesh can miss the band edges.", "d is half of χ⁽²⁾, in Voigt's notation with x along a, y along b and z normal to both. Symmetry, and Kleinman's at low frequency, gives the entries that aren't listed, and all change sign in the inverted crystal.", "A powder's d is Kurtz and Perry's root mean square over orientations, which ignores phase matching. The largest d is a size, without its sign.", "The values leave out spin–orbit coupling.", "The remaining notes are on the crystal's structure and ground state.", "The gap in r²SCAN is typically 20 to 30% too narrow, by our tests."], "values": {"powder_d_pm_per_V": 36.0, "largest_d_with_pump_and_harmonic_polarised_alike_pm_per_V": 67.9, "light_polarised_for_that_d": "at θ = 53° from z and φ = 0° from x", "d_pm_per_V": {"d11": -34.3, "d31": -24.6, "d12": -23.9, "d13": -23.7, "d32": -7.33, "d33": -7.06}, "refractive_indices_for_light_polarised": {"at θ = 13° from z and φ = 180° from x": 2.912, "at θ = 77° from z and φ = 0° from x": 3.012, "along b": 3.037}, "miller_ratio_pm_per_V": 0.072}, "structure": {"cell": {"a": 12.033, "b": 4.097, "c": 6.015, "beta": 113.26}, "sites": [["La", "2a", 0, 0, 0], ["La", "2a", 0.216, 0, 0.6355], ["Ta", "2a", 0.4575, 0, 0.4362], ["Ta", "2a", 0.749, 0, 0.1481], ["N", "2a", 0.2565, 0, 0.2246], ["N", "2a", 0.4321, 0, 0.7579], ["N", "2a", 0.5611, 0, 0.8002], ["N", "2a", 0.5904, 0, 0.3187], ["N", "2a", 0.7835, 0, 0.8726], ["N", "2a", 0.9282, 0, 0.3757]], "relaxed_in": "r²SCAN", "starting_structure": "a calculated one from the Alexandria database"}, "ground_state": {"method": "r²SCAN", "program": "dft", "energy_above_hull_meV_per_atom": 62, "magnetic_order": "none"}, "notes_on_the_results": {"notes": ["Miller's ratio is the powder's d over the cube of the mean linear susceptibility. The run bounds its own numerical error at 0.21 pm/V in an entry of d."]}, "run_times": {"this_property": ["r²SCAN DFPT Raman tensors and χ⁽²⁾ with their ground state (10 atoms, 144 k-points, further k-points of its own for the field's response): 93 s on 16 vCPUs (Intel Xeon)."]}}